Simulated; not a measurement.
{"formula": "Na2(HPO3F)2·5H2O", "space_group": "C2/c", "property": "relaxed structure and formation energy", "method": {"name": "r²SCAN+rVV10", "program": "dft", "known_error": "On molecular and organic crystals with hydrogen in our tests, none with a Hubbard U, it put 14 formation energies 0.1 eV per atom below their measured enthalpies, and made volumes 5% too small, on average. Its competing phases and elements may have used one too. Put on one zero, their energies agreed within 0.13 meV per atom in nine of ten, but about one magnetic run in fifty ended in another state."}, "notes": ["A learned potential took the relaxation's first steps, and DFT finished it. No distortion of lower symmetry was looked for, except any that an order of spins or orbitals brings, so the crystal may be unstable against one.", "The hull is built from a list of measured and predicted phases of these elements, in the same method. Most of those were relaxed by a learned potential and then loosely by DFT, which in a few left the potential's cell as it was.", "The formation energy leaves out zero-point energy, which matters with so much hydrogen.", "A label such as H1 counts that element's sites, in the structure's order.", "Our list of phases has no other structure of this formula, so none was compared.", "The gap in r²SCAN+rVV10 is typically 20 to 30% too narrow, by our tests."], "values": {"formation_energy_eV_per_atom": -1.651, "energy_above_hull_meV_per_atom": 8, "cohesive_energy_eV_per_atom": 4.08, "band_gap_eV": 6.01, "gap_is_direct": true, "least_direct_gap_eV": 6.01, "density_g_per_cm3": 1.94, "volume_Å3_per_atom": 9.88, "magnetic_order": "none", "dimensions_of_bonding": 1, "is_polar": false, "nearest_neighbours_Å": {"H–O": 0.97, "P–O": 1.49, "P–F": 1.57, "Na–O": 2.35}, "neighbours": {"Na": "6 O at 2.35 to 2.43 Å [NaO₆ octahedron, angles 81 to 109°]", "H1, H3, H4 and H5": "1 O at 0.97 Å, facing 1 O at 1.83 to 1.94 Å (O–H···O 155 to 169°)", "H2 and H6": "1 O at 0.98 to 1.02 Å, facing 1 O at 1.52 to 1.74 Å (O–H···O 172 to 175°)", "P": "3 O (1 at 1.49, 1 at 1.51 and 1 at 1.57 Å) and 1 F at 1.57 Å", "O1 and O2": "2 H at 0.97 to 0.98 Å (101 to 104° apart) and 2 Na at 2.35 to 2.36 Å (Na–O–Na 80 to 93°)", "O3": "1 P at 1.49 Å and 2 Na at 2.38 and 2.43 Å", "O4": "2 H at 0.97 Å (107° apart) and 1 Na at 2.36 Å", "O5": "1 H at 1.02 Å and 1 P at 1.57 Å", "O6": "1 P at 1.51 Å", "F": "1 P at 1.57 Å"}, "shortest_distances_of_other_pairs_Å": {"Na–Na": 3.03}, "lowest_mixture_of_other_formulas": [{"formula": "NaH2PO4", "space_group": "P2_1/c", "share_of_atoms": 0.414, "formation_energy_eV_per_atom": -1.955, "structure_is_from": "the Materials Project"}, {"formula": "(H3O)F", "space_group": "Pnma", "share_of_atoms": 0.345, "formation_energy_eV_per_atom": -1.363, "structure_is_from": "the Materials Project"}, {"formula": "NaH2PO4·2H2O", "space_group": "P2_12_12_1", "share_of_atoms": 0.241, "formation_energy_eV_per_atom": -1.575, "structure_is_from": "the Materials Project"}], "energy_above_that_mixture_meV_per_atom": 8}, "structure": {"cell": {"a": 19.17, "b": 5.166, "c": 12.349, "beta": 110.48}, "sites": [["Na", "8f", 0.02, 0.0876, 0.3802], ["H", "8f", 0.0406, 0.4448, 0.7584], ["H", "8f", 0.0836, 0.3738, 0.0152], ["H", "8f", 0.1133, 0.1293, 0.0884], ["H", "8f", 0.1531, 0.3955, 0.4374], ["H", "8f", 0.1568, 0.2666, 0.554], ["H", "8f", 0.2326, 0.51, 0.812], ["P", "8f", 0.164, 0.1607, 0.7842], ["O", "4e", 0, 0.435, 0.25], ["O", "8f", 0.0676, 0.2056, 0.0354], ["O", "8f", 0.0849, 0.112, 0.7695], ["O", "8f", 0.1233, 0.3469, 0.4835], ["O", "8f", 0.1831, 0.4522, 0.8171], ["O", "8f", 0.19, 0.0774, 0.6875], ["F", "8f", 0.2151, 0.0135, 0.895]], "relaxed_in": "r²SCAN+rVV10", "before_relaxation": {"source": "a calculated one from the Materials Project", "space_group": "C2/c", "cell": {"a": 19.315, "b": 5.404, "c": 12.807, "beta": 109.78}, "sites": [["Na", "8f", 0.0207, 0.0835, 0.3793], ["H", "8f", 0.0405, 0.4657, 0.756], ["H", "8f", 0.0813, 0.3598, 0.0137], ["H", "8f", 0.1112, 0.122, 0.0843], ["H", "8f", 0.1494, 0.4009, 0.4373], ["H", "8f", 0.1521, 0.2786, 0.5504], ["H", "8f", 0.2301, 0.4986, 0.8106], ["P", "8f", 0.1623, 0.1576, 0.7795], ["O", "4e", 0, 0.4195, 0.25], ["O", "8f", 0.066, 0.1953, 0.0328], ["O", "8f", 0.0835, 0.1118, 0.7665], ["O", "8f", 0.1191, 0.3574, 0.4827], ["O", "8f", 0.1812, 0.438, 0.8151], ["O", "8f", 0.1889, 0.082, 0.6851], ["F", "8f", 0.2127, 0.0111, 0.8867]]}}, "notes_on_the_results": {"notes": ["Through its 6 O, Na shares a face with 1 Na, an edge with 1 Na, and corners with 2 P. Through its 3 O and 1 F, P shares corners with 2 Na.", "The strongest bonds, judged by their lengths, form chains, and the shortest contact between those is H–O at 1.52 Å. Between atoms other than H it is O–O at 2.54 Å.", "The formation energy is relative to bcc Na, H₂ molecules, black P (measured enthalpies usually start from red P or else from white P, which lies higher), O₂ molecules and F₂ molecules.", "The relaxed crystal is itself among the listed phases, one from the Materials Project, and the Materials Project or the COD lists a sample in its space group.", "No moments survive from a start with parallel spins.", "The band gap is direct, at Γ."]}, "run_times": {"relaxation_and_ground_state": ["The learned potential PET-MAD, first guess at the structure, which DFT may not use (58 atoms): 27 s on 4 vCPUs (AMD EPYC).", "r²SCAN+rVV10 single point (58 atoms, 20 k-points, spin-polarised): 19 s on 16 vCPUs (AMD EPYC).", "r²SCAN+rVV10 relaxation, 2 runs (58 atoms): 12 s (81 k-points, 2 steps) and 35 s (20 k-points, 11 steps) on 16 vCPUs (AMD EPYC).", "r²SCAN+rVV10 single point with band energies, 2 runs (58 atoms, 20 k-points): 10 s (bands at 5 k-points) and 23 s (bands at 61 k-points) on 16 vCPUs (AMD EPYC).", "Together these used 28 vCPU-minutes."]}}